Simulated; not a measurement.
{"formula": "Sc4Zr3O12", "space_group": "P-1", "property": "refractive index and optical absorption", "method": {"name": "r²SCAN by independent particles, moved to HSE06's gap, without excitons, local fields, phonons or spin–orbit coupling", "program": "dft", "known_error": "In our tests on 54 crystals with direct gaps over 1.2 eV, it missed the refractive index measured below the gap by 3% on average, while Abbe numbers were about a quarter too high, and absorption near the edge was often only half the measured."}, "notes": ["Coordinates of k are in the reciprocal axes of the conventional cell.", "The remaining notes are on the crystal's structure and ground state.", "The gap in r²SCAN is typically 20 to 30% too narrow, by our tests."], "structure": {"cell": {"a": 6.165, "b": 6.194, "c": 12.251, "alpha": 99.39, "beta": 99.42, "gamma": 99.76}, "sites": [["Sc", "2i", 0.1051, 0.3227, 0.3192], ["Sc", "2i", 0.1071, 0.316, 0.821], ["Sc", "2i", 0.1778, 0.8586, 0.9456], ["Sc", "2i", 0.3626, 0.3954, 0.5938], ["Zr", "2i", 0.1855, 0.8587, 0.4435], ["Zr", "2i", 0.3605, 0.3882, 0.0946], ["Zr", "2i", 0.4937, 0.9958, 0.7513], ["O", "2i", 0.0744, 0.1766, 0.4599], ["O", "2i", 0.0807, 0.4291, 0.1596], ["O", "2i", 0.078, 0.4167, 0.659], ["O", "2i", 0.0834, 0.1807, 0.9618], ["O", "2i", 0.176, 0.8991, 0.7785], ["O", "2i", 0.1806, 0.9059, 0.2806], ["O", "2i", 0.3216, 0.5825, 0.4637], ["O", "2i", 0.3227, 0.5817, 0.9637], ["O", "2i", 0.4047, 0.0599, 0.0881], ["O", "2i", 0.4131, 0.0604, 0.5883], ["O", "2i", 0.4364, 0.326, 0.2886], ["O", "2i", 0.4405, 0.317, 0.7994]], "relaxed_in": "r²SCAN", "starting_structure": "a calculated one from the Materials Project"}, "values": {"refractive_index_at_long_wavelengths": 2.05, "electronic_permittivity": 4.22, "refractive_index_at_589_nm": 2.09, "refractive_index_at_589_nm_by_polarisation": {"at 60° from c": 2.07, "at 27° from b": 2.1, "at 40° from c": 2.11}, "birefringence_at_long_wavelengths": 0.033, "birefringence_at_589_nm": 0.036, "abbe_number": 40, "onset_of_direct_absorption_at_1_per_μm_eV": 5.91, "onset_above_band_gap_eV": 0.09, "onset_of_direct_absorption_at_10_per_μm_eV": 6.2, "direct_absorption_at_589_nm_per_μm": 0, "efficiency_of_an_ideal_solar_cell_0.5_μm_thick_by_direct_absorption_percent": 0.0}, "ground_state": {"method": "r²SCAN", "program": "dft", "energy_above_hull_meV_per_atom": 20, "magnetic_order": "none"}, "notes_on_the_results": {"notes": ["Every transition is moved up by 1.19 eV, which makes the least direct gap 5.87 eV, as in HSE06. The band gap in HSE06 is 5.82 eV, and without phonons nothing is absorbed between the two.", "The transition across r²SCAN's least direct gap, at the zone-boundary point k = (0.5, −0.5, 0), is forbidden or nearly so: its Kane energy 2|p|²/m is under 0.01 eV. The first transition at that point whose mean Kane energy is 1 eV or more lies 0.95 eV higher.", "The polarisations' onsets lie close together: their spread, from where one reaches 1 per μm to where all do, is 0.04 eV.", "Up to 13 eV, the mean ε₂, smoothed, has a peak of 7.6 at 9.6 eV.", "The onsets share the error of HSE06's gap. In our tests on crystals other than halides to which it gave 4 to 6 eV, HSE06 missed 14 measured band gaps by 0.4 eV on average, nearly always too narrow, and 28 edges of absorption by as much, either way."]}, "run_times": {"this_property": ["HSE06 single point with band energies (38 atoms, 18 k-points, bands at 10 k-points): 62 s on 16 vCPUs (AMD EPYC).", "r²SCAN single point with independent-particle optics, 2 runs (38 atoms, 40 k-points): 36 s (1 k-point for the optics, 137 empty bands) and 19 min (172 empty bands) on 16 vCPUs (AMD EPYC).", "Together these used 5.6 vCPU-hours."]}}